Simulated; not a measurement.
{"material": "YIr on α-Ga₂O₃(0001)", "family": "contacts to zinc oxide and gallium oxide", "design": {"semiconductor": "alpha-Ga2O3", "face": "(0001)", "contact": "YIr"}, "name": "YIr on α-Ga₂O₃(0001)", "semiconductor": "alpha-Ga2O3", "semiconductor_face": "(0001)", "contact": "YIr", "contact_structure": "relaxed from COD 1523282", "contact_space_group": "Pm-3m", "spin": "none, so any magnetic order is left out", "terminating_element": null, "segregated_element": null, "method": "Periodic cells of alternating semiconductor and contact, each with two interfaces and its own orientation of the contact, which takes the strain. The learned potential PET-MAD chose each cell's endings and arrangement. Our DFT code then relaxed all but the semiconductor's middle in r²SCAN (PAW, 480 eV). A barrier joins r²SCAN's Fermi level to the bulk's HSE06 band edges through the electrostatic potential in that middle, with spin–orbit coupling in the valence edge. It and the interface energy are means of the cell's two interfaces. The interface energy is against the bulk semiconductor and the strained contact, whose strain energy is the learned potential's, at the chemical potentials given, which are in the middle of any range that is left free, and against the pure element for any added atoms. That with no reservoir has each cell at the potentials that favour it least, of those that the two crystals allow. A relaxation has settled once its forces are under 0.12 eV/Å and the next step promises under 0.03 eV, or once they are under 0.35 eV/Å and two steps have gained under 0.03 eV.", "check_against_measurements": {"summary": "This method failed its comparison with measurements on such contacts. Against published electron barriers of 28 contacts on ZnO and β-Ga₂O₃, it was 0.57 eV off (root mean square), and 0.28 eV too low on average. The difference between two contacts was 0.75 eV off, which is worse than the 0.25 eV of predicting none, as it makes barriers vary with the metal far more than measured ones do. Compounds and interface energies are unchecked. That comparison came before the search was made to favour stoichiometric faces, and a rerun of most of its cases was still worse than predicting none. The calculated gaps of ZnO and β-Ga₂O₃ are only 2.50 and 4.19 eV, against a measured 3.35 (as quoted in Allen's thesis, University of Canterbury, 2008) and 4.88 (as quoted by Mock et al., Physical Review B 96, 245205, 2017), so hole barriers are probably too low. So these values are this method's, and aren't known to be a real contact's.", "properties": {}}, "notes": ["every interface is clean and at 0 K; the search lets the outer 3 to 4 Å of each crystal mix, which for a reactive metal can take up most or all of the contact, as that may be only 11 Å thick", "the search is short and can miss the lowest arrangement, and the barriers have no image lowering or band bending", "the k-mesh is shifted to leave out the zone's centre, so states at a band's very edge aren't sampled; a negative barrier means that the Fermi level lies in the band, and its size is rough", "VASP supplied the band edges' small steps from the k-mesh to the true extrema, and the spin–orbit shift", "in choosing the cells, any more or less O than a stoichiometric face has was priced at whichever end of the semiconductor's range of chemical potentials favours it least"], "caution": "Some of these results are doubtful; see the notes after them.", "electron_barrier_eV": 0.35, "hole_barrier_eV": 4.28, "hse06_band_gap_eV": 4.62, "interface_energy_J_per_m2": -1.47, "interface_energy_with_no_reservoir_J_per_m2": -0.34, "values_are": "means over the cells", "cells_without_a_result": 0, "barrier_standard_error_eV": 0.36, "barrier_standard_error_is": "from these cells' scatter", "chemical_potentials_against_the_elements_eV": {"Ga": -2.59, "O": -1.72, "Y": -0.88, "Ir": -0.88}, "cells": [{"contact_face": "(111)", "contact_strains_percent": [3.2, 3.2], "area_angstrom2": 43.0, "formula": "Ga39Ir12O60Y15", "electron_barrier_eV": 0.7, "hole_barrier_eV": 3.92, "interface_energy_J_per_m2": -1.62, "rough_electron_barriers_at_the_semiconductors_upper_and_lower_faces_from_the_field_in_its_middle_eV": [0.24, 1.16], "k_mesh": [6, 4, 1], "largest_force_eV_per_angstrom": 0.061, "relaxation_settled": true, "thickest_mixed_layer_angstrom": 0.3, "contact_atoms": 27, "contact_atoms_over_3.6_angstrom_from_the_semiconductors": 19, "structure_from_the_learned_potential": {"lattice_angstrom": [[4.984, 0.0, 0.0], [0.0, 8.633, 0.0], [-2.506, 4.296, 35.943]], "species": ["Ir", "Ir", "Y", "Y", "Ir", "Ir", "Y", "Y", "Ga", "Ga", "O", "O", "O", "O", "O", "O", "Ga", "Ga", "Ga", "Ga", "O", "O", "O", "O", "O", "O", "Ga", "Ga", "Ga", "Ga", "O", "O", "O", "O", "O", "O", "Ga", "Ga", "Ga", "Ga", "O", "O", "O", "O", "O", "O", "Ga", "Ga", "Ga", "Ga", "O", "O", "O", "O", "O", "O", "Ga", "Ga", "Ga", "Ga", "O", "O", "O", "O", "O", "O", "Ga", "Ga", "Ga", "Ga", "O", "O", "O", "O", "O", "O", "Ga", "Ga", "Ga", "Ga", "O", "O", "O", "O", "O", "O", "Ga", "Ga", "Ga", "Ga", "O", "O", "O", "O", "O", "O", "Ga", "Ga", "Ga", "Ga", "O", "O", "O", "O", "O", "O", "Y", "Ga", "Y", "Y", "Ir", "Ir", "Y", "Y", "Ir", "Ir", "Y", "Y", "Ir", "Ir", "Y", "Y", "Ir", "Ir", "Y", "Y"], "cartesian_positions_angstrom": [[0.007, 5.75, -13.931], [2.499, 1.43, -13.93], [0.006, 8.628, -12.978], [2.498, 4.316, -12.959], [2.492, 7.205, -12.129], [-0.0, 2.883, -12.126], [0.003, 5.757, -10.806], [2.495, 1.434, -10.807], [2.493, 7.195, -9.695], [0.001, 2.879, -9.694], [1.776, 2.782, -9.019], [4.268, 7.099, -9.018], [1.524, 5.707, -9.016], [4.017, 1.39, -9.016], [1.69, 0.146, -9.012], [4.182, 4.463, -9.014], [4.984, 8.634, -8.106], [2.492, 4.317, -8.107], [0.001, 5.756, -7.599], [2.493, 1.439, -7.6], [3.257, 2.998, -6.759], [0.76, 1.322, -6.758], [3.252, 5.638, -6.758], [0.765, 7.314, -6.759], [3.462, -0.002, -6.758], [0.97, 4.314, -6.758], [0.001, 2.878, -5.894], [2.493, 7.194, -5.894], [4.984, -0.0, -5.297], [2.492, 4.316, -5.297], [1.738, 8.506, -4.503], [4.225, 1.568, -4.502], [1.515, 2.875, -4.502], [4.23, 4.19, -4.503], [1.733, 5.885, -4.502], [4.007, 7.192, -4.502], [2.492, 1.439, -3.657], [0.0, 5.755, -3.657], [0.0, 2.878, -3.064], [2.492, 7.194, -3.064], [0.757, 4.445, -2.24], [3.249, 2.75, -2.24], [0.979, 1.439, -2.24], [3.249, 0.128, -2.24], [0.757, 7.066, -2.24], [3.471, 5.755, -2.24], [2.492, 4.316, -1.417], [0.0, 0.0, -1.417], [2.492, 1.439, -0.823], [0.0, 5.755, -0.823], [4.228, 1.311, 0.0], [1.736, 3.006, 0.0], [4.005, 4.316, 0.0], [1.736, 5.627, 0.0], [4.228, 7.322, 0.0], [1.513, 8.633, 0.0], [0.0, 2.878, 0.823], [2.492, 7.194, 0.823], [2.492, 4.316, 1.417], [4.984, 8.633, 1.417], [3.249, 5.884, 2.24], [0.757, 4.188, 2.24], [3.471, 2.878, 2.24], [0.757, 1.567, 2.24], [3.249, 8.505, 2.24], [0.979, 7.194, 2.24], [0.0, 5.755, 3.064], [2.492, 1.439, 3.064], [0.0, 2.878, 3.657], [2.492, 7.194, 3.657], [1.725, 2.754, 4.52], [4.24, 4.441, 4.528], [1.515, 5.754, 4.527], [4.223, 7.057, 4.524], [1.736, 0.125, 4.518], [4.004, 1.453, 4.51], [2.5, 4.316, 5.286], [4.979, 8.638, 5.281], [0.003, 5.745, 5.91], [2.483, 1.448, 5.888], [3.502, 0.019, 6.718], [3.228, 5.618, 6.771], [3.218, 3.01, 6.766], [0.785, 7.288, 6.777], [0.778, 1.316, 6.774], [0.934, 4.305, 6.83], [2.546, 7.228, 7.506], [4.935, 2.853, 7.569], [0.027, 8.608, 8.119], [2.458, 4.31, 8.123], [4.016, 7.175, 8.948], [4.241, 1.538, 8.958], [1.751, 8.474, 8.966], [4.116, 4.188, 9.122], [1.569, 2.903, 9.174], [1.736, 5.709, 9.251], [2.525, 1.366, 9.896], [4.93, 5.776, 9.948], [2.487, 7.249, 10.35], [4.971, 2.74, 10.394], [3.254, 0.068, 11.227], [1.0, 1.383, 11.264], [0.883, 7.008, 11.32], [3.371, 2.457, 11.333], [3.566, 6.104, 11.366], [0.331, 4.321, 11.415], [2.46, 4.332, 11.391], [0.001, 8.562, 11.991], [2.508, 1.325, 13.115], [4.931, 5.77, 13.194], [2.474, 4.275, 14.352], [4.924, 8.602, 14.413], [-0.005, 2.828, 15.201], [2.457, 7.164, 15.275], [2.486, 1.374, 16.192], [4.959, 5.754, 16.203], [-0.014, 8.606, 17.269], [2.482, 4.271, 17.148], [2.478, 7.147, 18.12], [-0.011, 2.854, 18.073], [2.482, 1.418, 19.101], [-0.009, 5.708, 19.094], [-0.01, 8.604, 20.122], [2.484, 4.283, 20.074], [-0.007, 2.848, 20.961], [2.485, 7.161, 20.969]]}, "structure_relaxed_in_r2scan": {"lattice_angstrom": [[4.984, 0.0, 0.0], [0.0, 8.633, 0.0], [-2.503, 4.306, 35.877]], "species": ["Ir", "Ir", "Y", "Y", "Ir", "Ir", "Y", "Y", "Ga", "Ga", "O", "O", "O", "O", "O", "O", "Ga", "Ga", "Ga", "Ga", "O", "O", "O", "O", "O", "O", "Ga", "Ga", "Ga", "Ga", "O", "O", "O", "O", "O", "O", "Ga", "Ga", "Ga", "Ga", "O", "O", "O", "O", "O", "O", "Ga", "Ga", "Ga", "Ga", "O", "O", "O", "O", "O", "O", "Ga", "Ga", "Ga", "Ga", "O", "O", "O", "O", "O", "O", "Ga", "Ga", "Ga", "Ga", "O", "O", "O", "O", "O", "O", "Ga", "Ga", "Ga", "Ga", "O", "O", "O", "O", "O", "O", "Ga", "Ga", "Ga", "Ga", "O", "O", "O", "O", "O", "O", "Ga", "Ga", "Ga", "Ga", "O", "O", "O", "O", "O", "O", "Y", "Ga", "Y", "Y", "Ir", "Ir", "Y", "Y", "Ir", "Ir", "Y", "Y", "Ir", "Ir", "Y", "Y", "Ir", "Ir", "Y", "Y"], "cartesian_positions_angstrom": [[0.0, 5.756, -13.872], [2.492, 1.437, -13.874], [-0.0, 8.633, -12.918], [2.492, 4.313, -12.905], [2.49, 7.191, -12.087], [0.0, 2.88, -12.084], [0.0, 5.755, -10.806], [2.492, 1.44, -10.804], [2.492, 7.195, -9.679], [-0.0, 2.876, -9.678], [1.762, 2.776, -8.961], [4.254, 7.092, -8.963], [1.523, 5.72, -8.964], [4.014, 1.402, -8.96], [1.699, 0.138, -8.963], [4.192, 4.455, -8.962], [4.984, 8.633, -8.09], [2.493, 4.317, -8.091], [-0.0, 5.755, -7.596], [2.492, 1.439, -7.595], [3.249, 2.997, -6.712], [0.764, 1.316, -6.713], [3.256, 5.633, -6.713], [0.756, 7.313, -6.714], [3.462, 0.004, -6.713], [0.971, 4.32, -6.714], [-0.0, 2.878, -5.894], [2.491, 7.194, -5.894], [4.984, -0.0, -5.295], [2.492, 4.316, -5.295], [1.733, 8.504, -4.47], [4.23, 1.566, -4.47], [1.513, 2.879, -4.471], [4.226, 4.188, -4.47], [1.737, 5.883, -4.47], [4.005, 7.195, -4.471], [2.492, 1.439, -3.657], [0.0, 5.755, -3.657], [0.0, 2.878, -3.064], [2.492, 7.194, -3.064], [0.757, 4.445, -2.24], [3.249, 2.75, -2.24], [0.979, 1.439, -2.24], [3.249, 0.128, -2.24], [0.757, 7.066, -2.24], [3.471, 5.755, -2.24], [2.492, 4.316, -1.417], [0.0, 0.0, -1.417], [2.492, 1.439, -0.823], [0.0, 5.755, -0.823], [4.228, 1.311, 0.0], [1.736, 3.006, 0.0], [4.005, 4.316, 0.0], [1.736, 5.627, 0.0], [4.228, 7.322, 0.0], [1.513, 8.633, 0.0], [0.0, 2.878, 0.823], [2.492, 7.194, 0.823], [2.492, 4.316, 1.417], [4.984, 8.633, 1.417], [3.249, 5.884, 2.24], [0.757, 4.188, 2.24], [3.471, 2.878, 2.24], [0.757, 1.567, 2.24], [3.249, 8.505, 2.24], [0.979, 7.194, 2.24], [0.0, 5.755, 3.064], [2.492, 1.439, 3.064], [0.0, 2.878, 3.657], [2.492, 7.194, 3.657], [1.732, 2.752, 4.486], [4.231, 4.442, 4.492], [1.514, 5.752, 4.49], [4.227, 7.062, 4.486], [1.734, 0.126, 4.484], [4.005, 1.442, 4.48], [2.494, 4.313, 5.294], [4.982, 8.635, 5.291], [-0.0, 5.748, 5.904], [2.488, 1.439, 5.894], [3.483, -0.003, 6.687], [3.232, 5.62, 6.715], [3.233, 3.007, 6.721], [0.778, 7.304, 6.722], [0.763, 1.32, 6.722], [0.96, 4.305, 6.752], [2.521, 7.2, 7.523], [4.955, 2.871, 7.56], [0.015, 8.616, 8.112], [2.471, 4.311, 8.121], [4.02, 7.176, 8.902], [4.233, 1.546, 8.919], [1.749, 8.499, 8.927], [4.167, 4.19, 9.01], [1.542, 2.89, 9.056], [1.727, 5.802, 9.075], [2.519, 1.389, 9.874], [4.947, 5.774, 9.915], [2.491, 7.252, 10.317], [4.976, 2.773, 10.352], [3.267, 0.078, 11.182], [1.006, 1.412, 11.216], [0.869, 7.029, 11.247], [3.366, 2.488, 11.264], [3.556, 6.08, 11.284], [0.365, 4.36, 11.333], [2.47, 4.335, 11.637], [0.011, 8.587, 11.956], [2.522, 1.309, 13.111], [4.938, 5.829, 13.213], [2.492, 4.305, 14.363], [4.959, 8.61, 14.371], [0.003, 2.849, 15.171], [2.466, 7.189, 15.26], [2.486, 1.41, 16.162], [4.967, 5.765, 16.184], [-0.015, 8.634, 17.231], [2.486, 4.294, 17.159], [2.479, 7.181, 18.119], [-0.008, 2.876, 18.076], [2.481, 1.438, 19.091], [-0.01, 5.736, 19.084], [-0.01, 8.618, 20.09], [2.482, 4.305, 20.062], [-0.01, 2.868, 20.958], [2.482, 7.182, 20.964]]}}, {"contact_face": "(111)", "contact_strains_percent": [3.2, 3.2], "area_angstrom2": 43.0, "formula": "Ga44Ir12O68Y16", "electron_barrier_eV": -0.01, "hole_barrier_eV": 4.64, "interface_energy_J_per_m2": -1.33, "k_mesh": [6, 4, 1], "largest_force_eV_per_angstrom": 0.036, "relaxation_settled": true, "thickest_mixed_layer_angstrom": 1.1, "contact_atoms": 28, "contact_atoms_over_3.6_angstrom_from_the_semiconductors": 16, "structure_from_the_learned_potential": {"lattice_angstrom": [[4.984, 0.0, 0.0], [0.0, 8.633, 0.0], [-2.48, 1.66, 39.344]], "species": ["Ir", "Ir", "Y", "Y", "Ir", "Ir", "Y", "O", "Y", "Ga", "Y", "O", "Ga", "O", "O", "O", "O", "O", "Ga", "Ga", "Ga", "Ga", "O", "O", "O", "O", "O", "O", "Ga", "Ga", "Ga", "Ga", "O", "O", "O", "O", "O", "O", "Ga", "Ga", "Ga", "Ga", "O", "O", "O", "O", "O", "O", "Ga", "Ga", "Ga", "Ga", "O", "O", "O", "O", "O", "O", "Ga", "Ga", "Ga", "Ga", "O", "O", "O", "O", "O", "O", "Ga", "Ga", "Ga", "Ga", "O", "O", "O", "O", "O", "O", "Ga", "Ga", "Ga", "Ga", "O", "O", "O", "O", "O", "O", "Ga", "Ga", "Ga", "Ga", "O", "O", "O", "O", "O", "O", "Ga", "Ga", "Ga", "Ga", "O", "O", "O", "O", "O", "O", "Ga", "Ga", "Ga", "Ga", "O", "O", "O", "O", "O", "Ga", "O", "Y", "Ga", "Y", "O", "Y", "Ir", "Ir", "Y", "Y", "Ir", "Ir", "Y", "Y", "Ir", "Ir", "Y", "Y", "Ir", "Ir", "Y", "Y"], "cartesian_positions_angstrom": [[2.859, 1.342, -16.781], [0.552, 5.538, -16.655], [3.136, 7.165, -15.966], [0.332, 2.555, -15.95], [0.585, 7.587, -14.672], [2.234, 4.792, -14.579], [2.697, 2.034, -13.659], [4.886, 2.42, -13.802], [4.862, 4.713, -13.376], [0.193, 0.582, -12.782], [2.574, 7.267, -12.748], [3.422, 0.496, -12.021], [2.483, 4.421, -11.984], [3.727, 5.832, -11.588], [1.045, 1.666, -11.471], [3.492, 2.997, -11.372], [0.831, 4.364, -11.214], [1.336, 7.124, -11.022], [2.612, 1.519, -10.46], [0.087, 5.862, -10.273], [0.091, 2.924, -10.09], [2.409, 7.231, -9.483], [4.098, 1.476, -9.211], [4.211, 7.197, -9.128], [1.767, 2.786, -9.062], [4.264, 4.489, -9.032], [1.755, 0.246, -8.998], [1.533, 5.738, -8.838], [4.954, 0.093, -8.178], [2.57, 4.271, -8.154], [2.447, 1.48, -7.574], [0.048, 5.697, -7.449], [3.455, 0.019, -6.827], [3.274, 2.997, -6.788], [0.763, 7.345, -6.797], [0.727, 1.328, -6.777], [3.274, 5.647, -6.759], [1.015, 4.268, -6.708], [-0.007, 2.866, -5.878], [2.502, 7.213, -5.897], [4.992, 0.0, -5.318], [2.48, 4.318, -5.285], [1.746, 8.514, -4.531], [4.22, 1.56, -4.522], [1.516, 2.865, -4.502], [4.223, 4.192, -4.515], [1.727, 5.897, -4.52], [4.014, 7.197, -4.529], [2.492, 1.439, -3.657], [0.0, 5.755, -3.657], [0.0, 2.878, -3.064], [2.492, 7.194, -3.064], [0.757, 4.445, -2.24], [3.249, 2.75, -2.24], [0.979, 1.439, -2.24], [3.249, 0.128, -2.24], [0.757, 7.066, -2.24], [3.471, 5.755, -2.24], [2.492, 4.316, -1.417], [0.0, 0.0, -1.417], [2.492, 1.439, -0.823], [0.0, 5.755, -0.823], [4.228, 1.311, 0.0], [1.736, 3.006, 0.0], [4.005, 4.316, 0.0], [1.736, 5.627, 0.0], [4.228, 7.322, 0.0], [1.513, 8.633, 0.0], [0.0, 2.878, 0.823], [2.492, 7.194, 0.823], [2.492, 4.316, 1.417], [4.984, 8.633, 1.417], [3.249, 5.884, 2.24], [0.757, 4.188, 2.24], [3.471, 2.878, 2.24], [0.757, 1.567, 2.24], [3.249, 8.505, 2.24], [0.979, 7.194, 2.24], [0.0, 5.755, 3.064], [2.492, 1.439, 3.064], [0.0, 2.878, 3.657], [2.492, 7.194, 3.657], [1.729, 2.756, 4.522], [4.238, 4.436, 4.531], [1.522, 5.753, 4.53], [4.22, 7.052, 4.52], [1.731, 0.125, 4.516], [4.009, 1.451, 4.502], [2.5, 4.316, 5.317], [4.972, 8.631, 5.286], [0.011, 5.736, 5.897], [2.486, 1.45, 5.877], [3.508, 0.046, 6.706], [0.784, 7.302, 6.758], [3.221, 2.99, 6.775], [3.256, 5.603, 6.796], [0.784, 1.32, 6.789], [0.964, 4.295, 6.826], [2.542, 7.252, 7.45], [4.94, 2.836, 7.575], [0.08, 0.045, 8.152], [2.463, 4.223, 8.178], [4.026, 7.212, 8.838], [4.248, 4.068, 8.996], [1.774, 8.459, 9.031], [4.26, 1.526, 9.063], [1.72, 5.751, 9.13], [1.605, 2.839, 9.209], [4.901, 5.717, 9.477], [2.586, 1.392, 10.09], [2.58, 7.087, 10.273], [0.123, 2.794, 10.46], [3.833, 5.825, 11.016], [3.327, 8.584, 11.215], [1.003, 1.315, 11.364], [3.538, 2.647, 11.47], [1.24, 7.116, 11.595], [4.981, 8.528, 11.982], [0.93, 3.812, 12.027], [0.081, 5.675, 12.741], [2.686, 3.722, 12.784], [2.376, 8.227, 13.378], [2.396, 1.889, 13.804], [0.208, 2.276, 13.667], [4.73, 8.147, 14.582], [3.09, 5.348, 14.671], [2.829, 1.746, 15.953], [0.658, 5.772, 15.962], [3.051, 7.394, 16.666], [0.371, 2.963, 16.779], [0.473, 8.747, 17.669], [3.084, 4.497, 17.782], [3.035, 1.543, 18.765], [0.584, 5.897, 18.763], [3.033, 7.298, 19.677], [0.575, 2.982, 19.672], [0.583, 8.705, 20.581], [3.039, 4.421, 20.582], [0.477, 5.848, 21.674], [3.083, 1.469, 21.564]]}, "structure_relaxed_in_r2scan": {"lattice_angstrom": [[4.984, 0.0, 0.0], [0.0, 8.633, 0.0], [-2.506, 1.643, 39.379]], "species": ["Ir", "Ir", "Y", "Y", "Ir", "Ir", "Y", "O", "Y", "Ga", "Y", "O", "Ga", "O", "O", "O", "O", "O", "Ga", "Ga", "Ga", "Ga", "O", "O", "O", "O", "O", "O", "Ga", "Ga", "Ga", "Ga", "O", "O", "O", "O", "O", "O", "Ga", "Ga", "Ga", "Ga", "O", "O", "O", "O", "O", "O", "Ga", "Ga", "Ga", "Ga", "O", "O", "O", "O", "O", "O", "Ga", "Ga", "Ga", "Ga", "O", "O", "O", "O", "O", "O", "Ga", "Ga", "Ga", "Ga", "O", "O", "O", "O", "O", "O", "Ga", "Ga", "Ga", "Ga", "O", "O", "O", "O", "O", "O", "Ga", "Ga", "Ga", "Ga", "O", "O", "O", "O", "O", "O", "Ga", "Ga", "Ga", "Ga", "O", "O", "O", "O", "O", "O", "Ga", "Ga", "Ga", "Ga", "O", "O", "O", "O", "O", "Ga", "O", "Y", "Ga", "Y", "O", "Y", "Ir", "Ir", "Y", "Y", "Ir", "Ir", "Y", "Y", "Ir", "Ir", "Y", "Y", "Ir", "Ir", "Y", "Y"], "cartesian_positions_angstrom": [[2.972, 1.381, -16.828], [0.644, 5.628, -16.707], [3.162, 7.198, -15.975], [0.437, 2.692, -16.022], [0.595, 7.591, -14.596], [2.247, 4.824, -14.556], [2.794, 1.979, -13.994], [4.949, 2.432, -13.84], [4.88, 4.777, -13.4], [0.202, 0.651, -12.751], [2.591, 7.309, -12.73], [3.364, 0.594, -12.069], [2.494, 4.371, -12.043], [3.713, 5.834, -11.559], [0.938, 1.626, -11.295], [3.488, 3.057, -11.208], [0.853, 4.366, -11.196], [1.35, 7.132, -10.98], [2.611, 1.546, -10.506], [0.1, 5.858, -10.288], [0.086, 2.929, -10.076], [2.418, 7.218, -9.469], [4.027, 1.471, -9.118], [4.214, 7.175, -9.072], [1.733, 2.788, -8.989], [4.28, 4.515, -8.96], [1.74, 0.205, -8.928], [1.538, 5.74, -8.795], [4.955, 0.091, -8.176], [2.567, 4.268, -8.158], [2.465, 1.48, -7.606], [0.038, 5.695, -7.456], [3.463, 0.025, -6.77], [3.264, 3.002, -6.744], [0.752, 7.33, -6.736], [0.742, 1.317, -6.737], [3.276, 5.644, -6.699], [1.002, 4.283, -6.656], [-0.004, 2.862, -5.886], [2.497, 7.215, -5.895], [4.987, -0.0, -5.329], [2.483, 4.32, -5.296], [1.738, 8.508, -4.494], [4.226, 1.562, -4.49], [1.518, 2.871, -4.467], [4.218, 4.185, -4.474], [1.734, 5.894, -4.477], [4.009, 7.204, -4.486], [2.492, 1.439, -3.657], [0.0, 5.755, -3.657], [0.0, 2.878, -3.064], [2.492, 7.194, -3.064], [0.757, 4.445, -2.24], [3.249, 2.75, -2.24], [0.979, 1.439, -2.24], [3.249, 0.128, -2.24], [0.757, 7.066, -2.24], [3.471, 5.755, -2.24], [2.492, 4.316, -1.417], [0.0, 0.0, -1.417], [2.492, 1.439, -0.823], [0.0, 5.755, -0.823], [4.228, 1.311, 0.0], [1.736, 3.006, 0.0], [4.005, 4.316, 0.0], [1.736, 5.627, 0.0], [4.228, 7.322, 0.0], [1.513, 8.633, 0.0], [0.0, 2.878, 0.823], [2.492, 7.194, 0.823], [2.492, 4.316, 1.417], [4.984, 8.633, 1.417], [3.249, 5.884, 2.24], [0.757, 4.188, 2.24], [3.471, 2.878, 2.24], [0.757, 1.567, 2.24], [3.249, 8.505, 2.24], [0.979, 7.194, 2.24], [0.0, 5.755, 3.064], [2.492, 1.439, 3.064], [0.0, 2.878, 3.657], [2.492, 7.194, 3.657], [1.734, 2.754, 4.489], [4.23, 4.441, 4.494], [1.516, 5.746, 4.487], [4.226, 7.056, 4.477], [1.725, 0.132, 4.474], [4.009, 1.446, 4.468], [2.495, 4.317, 5.329], [4.975, 8.63, 5.296], [0.004, 5.735, 5.896], [2.487, 1.454, 5.886], [3.493, 0.033, 6.656], [0.781, 7.305, 6.7], [3.233, 2.998, 6.737], [3.242, 5.621, 6.736], [0.771, 1.315, 6.744], [0.97, 4.293, 6.77], [2.529, 7.256, 7.456], [4.956, 2.837, 7.606], [0.073, 0.049, 8.158], [2.462, 4.225, 8.176], [4.03, 7.209, 8.796], [4.231, 4.111, 8.928], [1.785, 8.436, 8.961], [4.224, 1.53, 8.99], [1.721, 5.774, 9.072], [1.533, 2.846, 9.118], [4.909, 5.731, 9.469], [2.576, 1.388, 10.076], [2.59, 7.092, 10.288], [0.116, 2.77, 10.507], [3.84, 5.818, 10.98], [3.343, 8.584, 11.197], [0.993, 1.259, 11.208], [3.427, 2.69, 11.296], [1.218, 7.116, 11.559], [4.984, 8.579, 12.044], [0.868, 3.722, 12.069], [0.097, 5.64, 12.73], [2.69, 3.666, 12.751], [2.386, 8.172, 13.399], [2.454, 1.885, 13.841], [0.298, 2.337, 13.996], [4.737, 8.126, 14.557], [3.08, 5.362, 14.594], [2.923, 1.62, 16.022], [0.662, 5.748, 15.976], [3.13, 7.318, 16.706], [0.473, 2.932, 16.829], [0.532, 8.712, 17.689], [3.103, 4.467, 17.761], [3.082, 1.542, 18.803], [0.604, 5.87, 18.781], [3.064, 7.296, 19.689], [0.607, 2.98, 19.69], [0.602, 8.722, 20.598], [3.08, 4.418, 20.576], [0.528, 5.879, 21.69], [3.099, 1.491, 21.618]]}}], "notes_on_the_results": {"notes": ["at electron barriers under 0.27 eV the Fermi level is inside r²SCAN's own conduction band, whose electrons may hold the barrier up", "a negative interface energy may mean that the two crystals gain by reacting, or may come from where a free chemical potential was put in its range. The barrier is that of the arrangements found, and another search could give a different one", "the search could add or remove atoms at the chemical potentials given, as if from a reservoir, and the interface energy includes what that gained; had the two crystals been their only source, with pure elements left over, the same cells would give −0.34 J/m², or less if those elements reacted in turn"]}, "run_times": ["structure search with the learned potential PET-MAD, 2 runs (126 to 140 atoms): 544 to 567 s each on 16 vCPUs (AMD EPYC).", "r²SCAN relaxation in our DFT code, 2 runs (126 to 140 atoms): 221 to 330 s each on 16 vCPUs (AMD EPYC).", "r²SCAN single point in our DFT code (126 atoms): 484 s on 16 vCPUs (Intel Xeon).", "r²SCAN single point in our DFT code (140 atoms): 157 s on 16 vCPUs (AMD EPYC)."]}